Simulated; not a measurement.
{"film": "amorphous In–Ga–Zn oxide (In:Ga:Zn = 1:4:1)", "defect": "one H in an oxygen vacancy", "method": "Plane-wave PAW DFT in VASP 6.6.1, with the potentials In_d, Ga_d_GW, Zn, O and H, at 450 eV, in a periodic amorphous cell of about 72 metal atoms, made self-consistent at the one k-point (¼, ¼, ¼). Each run begins with a rough one in PBEsol, which in a charged cell gives a BRMIX warning, as it starts from neutral atoms. Every run is a single point at a structure that r²SCAN relaxed in our DFT code, in a cell that a learned potential had quenched. A defect's structure is a minimum from a search about one site. It needn't be the lowest there, nor its charge the stable one. The cell has one defect for about 100 O, and a uniform background cancels any charge. Its O are matched to the perfect film's by the least movement, which also names any vacant site, and a distance from the defect is from the nearest of that site and its H. r²SCAN and LAK are meta-GGAs, and HSE06 is a screened hybrid. A quadrupole coupling, as NMR sees it, is C_Q = eQV_zz/h, where V_zz is the largest principal value in size of the electric field gradient at the nucleus, with the atoms at rest and no spin. η is that tensor's asymmetry, from 0 to 1, and near 1 the sign of C_Q means little. Q is 2.85783 for ²H, −25.58 for ¹⁷O, 772 for ¹¹⁵In, 107 for ⁷¹Ga and 122 for ⁶⁷Zn, in mb (Pyykkö, Mol. Phys. 116, 1328, 2018), the last good to 8%. The cores are frozen, so their polarisation is left out. The atoms described are any H, any hydroxyl's O, the nearest metal to any H on metal and, where electrons are trapped, the nearby metal or pair of metals whose spheres gain most s electrons in r²SCAN. Beside an H, those must also match the metals that hold the electrons in our DFT code. If that leaves no O or no metal, the most changed one is added, which is that within 4 Å whose 1s level the defect moves most, up or down. In, Ga and Zn count as bonded to O within 2.65, 2.35 and 2.5 Å, and to H within 2.45, 2.2 and 2.25, and H to O within 1.3.", "film's_making": "The film is modelled by 8 cubic, periodic and stoichiometric cells of 174 atoms, with no surface and no hydrogen of their own. A learned potential cooled each from a melt, at 10 K/ps from 1,900 to 700 K, at no pressure. r²SCAN relaxed the cells to zero pressure, though a cube keeps a shear stress of about 1 GPa, and aged them: it put a vacancy (neutral, and +2) or a proton at each O, or a hydride beside each metal atom, relaxed, undid that and relaxed again, and kept any form that was over 0.04 eV lower with no O–O or metal–metal bond. A wider search can still find lower ones. A sputtered or ALD film isn't made so, and its structure may differ.", "known_errors": "Against PySCF's r²SCAN with all electrons in 11 small molecules, the gradients at In, Ga and Zn were on average 10 to 12% too small with the usual potentials, and 2 to 4% with semicore ones, which free the next s and p shells. With either they were about 4% too small at O, and 3% too large at H. In four cells of amorphous InGaZnO₄, semicore potentials raised In's by 10%, Ga's by 9% and Zn's by 4%. No value here is corrected for that. In five defects' cells with the usual potentials, a cutoff of 600 eV or four k-points moved an element's in r²SCAN by under 1% on average. No larger cell was tried, and no second code has repeated a film.", "lab_check": "Against seven measured couplings of Zn, Ga and O in crystalline oxides and hydroxides, r²SCAN's median miss was 20%, which misses our bar of 15%, LAK's 20% and HSE06's 18%. r²SCAN's were 20 to 26% too small at three Ga, 43% at the one Zn, and up to 17% too large at three O. With semicore potentials, which we tried afterwards, its median miss was 18%. We found none at In or H, or in a film.", "series": "Quadrupole couplings: single H atoms in oxygen vacancies in amorphous In–Ga–Zn oxide (In:Ga:Zn = 1:4:1)", "cell": {"name": "cell 3, site 134", "atoms_with_no_defect": "In12 Ga48 Zn12 O102", "side_Å": 12.95, "film's_density_g/cm³": 5.53}, "charge": "−1", "hydrogen_is": "H on metal", "metals_about_the_vacant_site_in_the_perfect_film": "InGaZn", "atoms_within_4_Å_of_the_defect_or_described_below,_by_their_numbers_in_this_cell,_xyz_in_Å": "the vacant site: 0.39 -0.66 0.50; H 173: 0.00 0.00 0.00; Zn 64: -1.59 0.20 0.61; Ga 22: 1.30 0.47 -1.19; In 3: 2.29 -1.78 1.68; O 146: 2.77 -0.49 -0.29; O 166: -0.18 0.85 -2.36; O 132: -0.67 1.77 1.82; O 141: 1.92 0.33 2.51; Ga 25: 0.19 0.56 2.97; O 96: -2.22 -1.58 -0.78; Ga 51: -1.54 -0.58 -2.30; O 73: 1.86 2.14 -0.52; O 77: -0.16 -1.92 -2.24; Zn 62: 0.39 2.94 0.54; O 76: -1.08 -0.77 3.16; O 104: -2.60 0.97 -1.41; Zn 63: -0.97 -2.59 2.55; Ga 27: -1.09 -3.10 -0.91; O 102: -1.16 -3.58 0.89; Ga 17: -1.45 2.21 -2.16; O 149: -3.35 -0.21 1.22; Zn 69: 3.54 1.23 0.37; O 143: -0.82 3.45 -1.01; O 161: 2.61 0.39 -2.64; O 123: 0.60 -4.09 -0.95; O 158: 0.79 -3.47 3.03", "about_this_form": ["A wider search in r²SCAN has since found a lower form at this site and charge.", "In r²SCAN this form's highest filled level lies over the conduction edge or within 0.3 eV of it, so in a larger cell the band may take its electrons.", "Its H is bonded as at charge +1, and metals nearby trap the two further electrons. Except in Ga-rich films with no In, such forms nearly always lie over their site's form at +1 in HSE06, even with the Fermi level at the conduction edge."], "nuclei": [{"nucleus": "²H of atom 173", "is": "an H on metal", "neighbours_(and_how_many_O_each_metal_has)": "Zn at 1.72 Å (4 O), Ga at 1.82 Å (4 O); nearest O at 2.52 and 2.63 Å", "C_Q_MHz": {"r²SCAN": 0.061, "LAK": 0.063, "HSE06": 0.065}, "η": {"r²SCAN": 0.1, "LAK": 0.1, "HSE06": 0.08}}, {"nucleus": "¹⁷O of atom 104", "is": "the most changed O within 4 Å", "neighbours_(and_how_many_O_each_metal_has)": "Ga at 1.86 Å (4 O), Ga at 1.86 Å (4 O), Ga at 2.08 Å (5 O), Zn at 2.38 Å (4 O)", "from_the_defect_Å": 3.11, "in_the_perfect_film": "Ga at 1.82 Å (4 O), Ga at 1.83 Å (4 O), Ga at 2.03 Å (5 O)", "moved_from_there_Å": 0.13, "in_the_perfect_film_in_r²SCAN": {"C_Q_MHz": 3.69, "η": 0.84}, "C_Q_MHz": {"r²SCAN": -2.86, "LAK": -2.69, "HSE06": -3.01}, "η": {"r²SCAN": 0.7, "LAK": 0.71, "HSE06": 0.69}}, {"nucleus": "⁶⁷Zn of atom 64", "is": "the nearest metal to an H on metal", "neighbours": "O at 1.91, 2.18, 2.34 and 2.38 Å; H at 1.72 Å; nearest metal Ga at 2.97 Å", "from_the_defect_Å": 1.72, "in_the_perfect_film": "O at 1.91, 1.92, 2.19 and 2.33 Å; nearest metal Ga at 2.87 Å", "moved_from_there_Å": 0.58, "in_the_perfect_film_in_r²SCAN": {"C_Q_MHz": -42.2, "η": 0.77}, "C_Q_MHz": {"r²SCAN": -35.4, "LAK": -36.2, "HSE06": -36.7}, "η": {"r²SCAN": 0.85, "LAK": 0.85, "HSE06": 0.82}}, {"nucleus": "¹¹⁵In of atom 3", "is": "a metal with a share of the trapped electrons", "neighbours": "O at 2.25, 2.30, 2.31, 2.40 and 2.64 Å; nearest metal Zn at 3.27 Å", "from_the_defect_Å": 2.5, "in_the_perfect_film": "O at 2.14, 2.19, 2.20, 2.23, 2.23 and 2.44 Å; nearest metal Ga at 3.29 Å", "moved_from_there_Å": 0.15, "s_electrons_gained_in_r²SCAN": 0.3, "in_the_perfect_film_in_r²SCAN": {"C_Q_MHz": 158, "η": 0.52}, "C_Q_MHz": {"r²SCAN": 165, "LAK": 166, "HSE06": 176}, "η": {"r²SCAN": 0.33, "LAK": 0.4, "HSE06": 0.41}}], "other_atoms_within_4_Å": {"columns": "the atom (and its neighbours), its distance from the defect in Å, C_Q in MHz in the perfect film in r²SCAN, the same here in r²SCAN, LAK and HSE06, and η here in r²SCAN", "rows": ["Ga 22 (4 O and 1 H, was 5 O) 1.82 15.3 -11.6 -11.6 -12.3 0.81", "O 146 (InGa2Zn) 2.51 1.74 -1.47 -1.47 -1.54 0.83", "O 166 (Ga3) 2.52 4.50 4.65 4.46 4.77 0.69", "O 132 (GaZn3, was GaZn2) 2.63 3.36 -2.25 -2.16 -2.35 0.22", "O 141 (InGa2) 2.72 5.45 4.79 4.44 4.96 0.56", "Ga 25 (4 O) 2.76 15.9 17.0 16.9 17.5 0.74", "O 96 (Ga3Zn) 2.83 2.64 3.04 2.86 3.22 0.91", "Ga 51 (5 O) 2.83 -8.9 -13.4 -13.6 -14.2 0.56", "O 73 (InGaZn2) 2.88 1.96 2.03 1.86 2.18 0.72", "O 77 (Ga3) 2.95 4.50 3.85 3.62 4.00 0.91", "Zn 62 (4 O) 3.01 -10.9 10.2 10.5 10.4 0.34", "O 76 (Ga2Zn, was Ga2Zn2) 3.04 4.77 5.53 5.21 5.68 0.07", "Zn 63 (4 O) 3.13 18.7 -17.6 -17.9 -18.3 0.26", "Ga 27 (5 O) 3.19 24.4 23.3 23.4 24.1 0.40", "O 102 (InGaZn) 3.33 4.93 4.03 3.74 4.27 0.45", "Ga 17 (4 O) 3.41 -19.6 -16.5 -16.5 -17.3 0.41", "O 149 (GaZn2) 3.57 3.68 -3.47 -3.35 -3.54 0.94", "Zn 69 (4 O) 3.67 23.5 23.9 24.3 24.4 0.89", "O 143 (Ga2Zn) 3.69 6.06 6.18 5.74 6.39 0.31", "O 161 (Ga3) 3.73 4.34 4.27 4.05 4.41 0.63", "O 123 (InGa2Zn) 3.74 2.52 3.17 3.03 3.22 0.67", "O 158 (In2GaZn, was InGaZn) 3.81 5.06 -4.21 -4.00 -4.57 0.53"]}, "run_times": ["r²SCAN ground state, with core levels and field gradients, in VASP, 2 runs (174 atoms): 739 to 761 s each on 16 vCPUs (AMD EPYC).", "LAK ground state, with core levels and field gradients, in VASP (174 atoms): 668 s on 16 vCPUs (Intel Xeon).", "HSE06 ground state, with core levels and field gradients, in VASP (174 atoms): 2,884 s on 16 vCPUs (Intel Xeon)."]}